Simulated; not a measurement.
{"formula": "Ta2P", "space_group": "Pnnm", "property": "surface energy and work function", "of": {"face": "(0 1 0)", "termination": "Ta, with TaP at 0.58 Å beneath it as cut"}, "method": {"name": "r²SCAN on a slab", "program": "dft", "known_error": "In our r²SCAN tests, work functions were 0.2 eV too low on average and up to 0.7 (37 faces of 16 crystals), and five elements' mean surface energies within 21% of measurement; compounds' are untested."}, "notes": ["The surface stress is rough: in our test on one face of a metal, it went from 0.8 to 1.9 N/m with the mesh and the thickness.", "The cut parts a slightly buckled plane of atoms, and a face that ends in the whole plane can have very different values.", "The cut breaks 30.4 Ta–P (2.49 to 2.73 Å) and 25.4 Ta–Ta (2.98 to 3.45 Å) bonds per nm², for the two new faces together.", "The slab is bare and stoichiometric. A learned potential (PET-OMat) chose its cut and starting positions, from which r²SCAN relaxed it. A reconstruction may have been missed, and no other thickness was tried.", "The values leave out spin–orbit coupling."], "values": {"surface_energy_J_per_m2": 2.44, "work_function_eV": 4.55, "tensile_surface_stress_averaged_over_directions_N_per_m": 2.1, "outer_atoms_move_out_from_slab_middle_A": {"Ta": -0.31}}, "structure": {"cell": {"a": 11.572, "b": 14.433, "c": 3.406}, "sites": [["Ta", "4g", 0.0294, 0.1098, 0], ["Ta", "4g", 0.088, 0.5798, 0], ["Ta", "4g", 0.3049, 0.7055, 0], ["Ta", "4g", 0.3487, 0.4774, 0], ["Ta", "4g", 0.3788, 0.9228, 0], ["Ta", "4g", 0.4201, 0.2451, 0], ["P", "4g", 0.076, 0.2951, 0], ["P", "4g", 0.1851, 0.8486, 0], ["P", "4g", 0.2548, 0.084, 0]], "relaxed_in": "r²SCAN", "starting_structure": "a calculated one from the Materials Project", "slab": {"atoms": 36, "thickness_A": 14.4, "surface_cell": {"a": 3.41, "b": 11.57, "gamma": 90.0}}}, "ground_state": {"method": "r²SCAN", "program": "dft", "energy_above_hull_meV_per_atom": 0, "magnetic_order": "none"}, "run_times": {"this_property": ["The learned potential PET-OMat, first guess at the structure, which DFT may not use (36 atoms): 8 s on 4 vCPUs (AMD EPYC).", "The learned potential PET-OMat, screening and relaxations of candidate slabs, 4 runs: from 49 s (at most 112 atoms, 1 face) to 4.4 min (at most 112 atoms, 8 faces) on 16 vCPUs (AMD EPYC), summing to 10 min.", "r²SCAN relaxation in a fixed cell, 4 runs (cell with vacuum): from 71 s (36 atoms, 33 k-points, 6 steps) to 4.3 min (72 atoms, 22 k-points, 7 steps) on 16 vCPUs (Intel Xeon), summing to 10 min.", "r²SCAN single point, 7 runs: from 41 s (36 atoms, 80 k-points, cell with vacuum) to 2.7 min (72 atoms, 48 k-points, cell with vacuum) on 16 vCPUs (Intel Xeon), summing to 11 min.", "Together these used 8.2 vCPU-hours.", "These runs were for 4 cuts of its faces together."]}}